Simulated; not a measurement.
{"material": "GaSb/Zn₀.₈₁₂₅Cd₀.₁₈₇₅Te on InAs(110)", "family": "junctions between semiconductors of different families", "design": {"substrate": "InAs", "face": "110", "first": "GaSb", "second": "Zn0.8125Cd0.1875Te"}, "junction": "GaSb/Zn₀.₈₁₂₅Cd₀.₁₈₇₅Te on InAs(110)", "substrate": "InAs", "face": "110", "method": "VASP. Each layer is strained to the substrate's lattice and relaxed in r²SCAN+rVV10. Its band edges are HSE06's, plus the shift that spin–orbit coupling gives the valence edge in r²SCAN. A superlattice of the two, relaxed in r²SCAN, lines them up. An alloy's conduction edge is the centre of its lowest unfolded valley. Its valence edge comes from the centre of its cell's three top levels, split again by the standard three-band formula, with its parents' calculated splitting under this strain and the cell's own strength of spin–orbit coupling.", "check_against_measurements": {"summary": "Against 14 measured junctions between families, the barrier for holes missed by 0.38 eV on average and by up to 0.75. Ten have germanium or its tin alloy as one side, six of them from one laboratory, and all ten steps came out too large in size. Only two join a III–V to a II–VI, and both came out about 0.2 eV too small. The other two, with silicon and copper chloride, came out 0.6 eV too small, and silicon-rich layers were left out of these rules after that was seen. Ten were measured on (001), where the offset depends on the interface's make-up, and all were calculated on (110). Barriers for electrons missed by 0.34 on average, their changes were no better than predicting none, and the gaps weren't scored.", "properties": {"barrier for holes": {"bar": "missed, with values 0.38 eV off on average against a bar of 0.34, though its error in a change is 0.17 where predicting no change has 0.49", "least_change_taken_as_resolved": "0.65 eV"}}, "failed": {"barrier for electrons": "an error in a change of 0.34 eV, against a bar of 0.17 and 0.33 for predicting no change"}}, "limits": "The atoms are at rest and the interfaces abrupt. Each layer is taken as coherent and uniform, whether or not it could be grown so. This method's gaps are mostly too small, by up to about 0.3 eV in cubic III–V compounds, 0.5 in cubic II–VI ones and 0.9 in ZnO, so it can close a narrow gap that is really open. Real interfaces between families mix and dope each other, which is left out. Against the centre of the top levels in cells of 256 atoms, in r²SCAN without spin–orbit coupling, an alloy's valence edge was mostly within 0.04 eV, but up to 0.12 too low in alloys of very unlike anions, whose highest, partly localised level lay up to 0.18 above it. The small cell also mixes the valleys, so the conduction edge can lie 0.3 eV above the cell's lowest level, and is then uncertain by about 0.1.", "definition": "A barrier is the step in energy that a carrier meets in passing from the first layer into the second, as the mean of the superlattice's two interfaces. For electrons it is the second layer's conduction edge less the first's, and for holes the first layer's valence edge less the second's.", "barriers_eV": {"HSE06": {"electrons": 0.46, "holes": 0.761}, "HSE06 with spin–orbit coupling": {"electrons": 0.46, "holes": 0.725}}, "alignment_as_calculated": "of type I, with both carriers in the first layer, though its smaller barrier is near enough to zero for the method's error to change the type", "first_layer": {"material": "GaSb", "cell": "four atoms", "unstrained_a_by_Vegards_law_A": 6.109, "mean_strain_in_plane_percent": -0.38, "strain_along_growth_axis_percent": 0.23, "mean_tensile_stress_in_plane_GPa": -0.5, "mean_bond_lengths_A": {"Ga–Sb": 2.641}, "band_gap_eV": {"HSE06": 0.837, "HSE06 with spin–orbit coupling": 0.619}, "HSE06_valleys_above_conduction_edge_eV": {"Γ": [-0.0], "L": [0.19, 0.19, 0.13, 0.13], "Δ": [0.51, 0.51, 0.48], "X": [0.56, 0.56, 0.53]}, "r2SCAN_splitting_of_top_two_valence_bands_eV": 0.033, "structure_before_relaxing": {"cell_A": [[4.303, 0.0, 0.0], [0.0, 6.086, 0.0], [0.0, 0.0, 4.33]], "symbols": ["Ga", "Sb", "Ga", "Sb"], "positions_A": [[0.0, 0.0, 1.082], [0.0, 1.522, 3.247], [2.152, 3.043, 3.247], [2.152, 4.564, 1.082]]}, "structure_after_relaxing": {"cell_A": [[4.303, 0.0, 0.0], [0.0, 6.086, 0.0], [0.0, 0.0, 4.33]], "symbols": ["Ga", "Sb", "Ga", "Sb"], "positions_A": [[-0.0, 0.003, 1.082], [0.0, 1.519, 3.247], [2.152, 3.046, 3.247], [2.152, 4.562, 1.082]]}}, "second_layer": {"material": "Zn0.8125Cd0.1875Te", "cell": "one special quasirandom structure of 32 atoms", "unstrained_a_by_Vegards_law_A": 6.169, "mean_strain_in_plane_percent": -1.35, "strain_along_growth_axis_percent": 1.04, "mean_tensile_stress_in_plane_GPa": -1.3, "mean_bond_lengths_A": {"Cd–Te": 2.778, "Zn–Te": 2.631}, "band_gap_eV": {"HSE06": 2.058, "HSE06 with spin–orbit coupling": 1.803}, "HSE06_valleys_above_conduction_edge_eV": {"Γ": [0.0], "L": [0.62, 0.61, 0.41, 0.41], "X": [0.95, 0.94, 0.67], "Δ": [0.88, 0.9, 0.71]}, "splitting_of_top_two_valence_bands_from_its_parents_under_this_strain_eV": 0.093, "small_cells_own_highest_level_above_the_valence_edge_eV": -0.002, "structure_before_relaxing": {"cell_A": [[8.607, 0.0, 0.0], [0.0, 12.172, 0.0], [0.0, 0.0, 8.795]], "symbols": ["Zn", "Te", "Zn", "Te", "Zn", "Te", "Zn", "Te", "Zn", "Te", "Zn", "Te", "Zn", "Te", "Zn", "Te", "Zn", "Te", "Zn", "Te", "Cd", "Te", "Cd", "Te", "Zn", "Te", "Zn", "Te", "Cd", "Te", "Zn", "Te"], "positions_A": [[0.0, 0.0, 1.099], [0.0, 1.522, 3.298], [2.152, 3.043, 3.298], [2.152, 4.564, 1.099], [0.0, 0.0, 5.497], [0.0, 1.522, 7.696], [2.152, 3.043, 7.696], [2.152, 4.564, 5.497], [0.0, 6.086, 1.099], [0.0, 7.608, 3.298], [2.152, 9.129, 3.298], [2.152, 10.65, 1.099], [0.0, 6.086, 5.497], [0.0, 7.608, 7.696], [2.152, 9.129, 7.696], [2.152, 10.65, 5.497], [4.303, 0.0, 1.099], [4.303, 1.522, 3.298], [6.455, 3.043, 3.298], [6.455, 4.564, 1.099], [4.303, 0.0, 5.497], [4.303, 1.522, 7.696], [6.455, 3.043, 7.696], [6.455, 4.564, 5.497], [4.303, 6.086, 1.099], [4.303, 7.608, 3.298], [6.455, 9.129, 3.298], [6.455, 10.65, 1.099], [4.303, 6.086, 5.497], [4.303, 7.608, 7.696], [6.455, 9.129, 7.696], [6.455, 10.65, 5.497]]}, "structure_after_relaxing": {"cell_A": [[8.607, 0.0, 0.0], [0.0, 12.172, 0.0], [0.0, 0.0, 8.815]], "symbols": ["Zn", "Te", "Zn", "Te", "Zn", "Te", "Zn", "Te", "Zn", "Te", "Zn", "Te", "Zn", "Te", "Zn", "Te", "Zn", "Te", "Zn", "Te", "Cd", "Te", "Cd", "Te", "Zn", "Te", "Zn", "Te", "Cd", "Te", "Zn", "Te"], "positions_A": [[0.015, -0.015, 1.115], [0.003, 1.475, 3.291], [2.109, 3.052, 3.271], [2.136, 4.575, 1.103], [0.023, -0.026, 5.484], [0.081, 1.391, 7.713], [2.098, 3.051, 7.755], [2.058, 4.457, 5.516], [0.025, 6.125, 1.114], [0.018, 7.591, 3.297], [2.114, 9.144, 3.277], [2.137, 10.635, 1.118], [0.028, 6.117, 5.497], [0.001, 7.566, 7.723], [2.11, 9.135, 7.756], [2.072, 10.525, 5.508], [4.285, -0.021, 1.127], [4.306, 1.603, 3.199], [6.502, 3.047, 3.256], [6.461, 4.674, 1.199], [4.302, 0.008, 5.483], [4.204, 1.51, 7.82], [6.486, 3.077, 7.744], [6.545, 4.556, 5.396], [4.273, 6.125, 1.12], [4.296, 7.713, 3.207], [6.503, 9.141, 3.27], [6.467, 10.662, 1.105], [4.271, 6.142, 5.502], [4.304, 7.688, 7.819], [6.499, 9.14, 7.753], [6.551, 10.546, 5.509]]}}, "superlattice_before_relaxing": {"cell_A": [[8.607, 0.0, 0.0], [0.0, 12.172, 0.0], [0.0, 0.0, 34.949]], "symbols": ["Ga", "Sb", "Ga", "Sb", "Ga", "Sb", "Ga", "Sb", "Ga", "Sb", "Ga", "Sb", "Ga", "Sb", "Ga", "Sb", "Ga", "Sb", "Ga", "Sb", "Ga", "Sb", "Ga", "Sb", "Ga", "Sb", "Ga", "Sb", "Ga", "Sb", "Ga", "Sb", "Ga", "Sb", "Ga", "Sb", "Ga", "Sb", "Ga", "Sb", "Ga", "Sb", "Ga", "Sb", "Ga", "Sb", "Ga", "Sb", "Ga", "Sb", "Ga", "Sb", "Ga", "Sb", "Ga", "Sb", "Ga", "Sb", "Ga", "Sb", "Ga", "Sb", "Ga", "Sb", "Zn", "Te", "Zn", "Te", "Zn", "Te", "Zn", "Te", "Zn", "Te", "Zn", "Te", "Zn", "Te", "Zn", "Te", "Zn", "Te", "Zn", "Te", "Cd", "Te", "Cd", "Te", "Zn", "Te", "Zn", "Te", "Cd", "Te", "Zn", "Te", "Zn", "Te", "Zn", "Te", "Zn", "Te", "Zn", "Te", "Zn", "Te", "Zn", "Te", "Zn", "Te", "Zn", "Te", "Zn", "Te", "Zn", "Te", "Cd", "Te", "Cd", "Te", "Zn", "Te", "Zn", "Te", "Cd", "Te", "Zn", "Te"], "positions_A": [[-0.0, 0.003, 1.082], [-0.0, 1.519, 3.247], [2.152, 3.046, 3.247], [2.152, 4.562, 1.082], [-0.0, 0.003, 5.412], [-0.0, 1.519, 7.577], [2.152, 3.046, 7.577], [2.152, 4.562, 5.412], [-0.0, 0.003, 9.742], [-0.0, 1.519, 11.907], [2.152, 3.046, 11.907], [2.152, 4.562, 9.742], [-0.0, 0.003, 14.071], [-0.0, 1.519, 16.236], [2.152, 3.046, 16.236], [2.152, 4.562, 14.071], [-0.0, 6.089, 1.082], [-0.0, 7.605, 3.247], [2.152, 9.132, 3.247], [2.152, 10.648, 1.082], [-0.0, 6.089, 5.412], [-0.0, 7.605, 7.577], [2.152, 9.132, 7.577], [2.152, 10.648, 5.412], [-0.0, 6.089, 9.742], [-0.0, 7.605, 11.907], [2.152, 9.132, 11.907], [2.152, 10.648, 9.742], [-0.0, 6.089, 14.071], [-0.0, 7.605, 16.236], [2.152, 9.132, 16.236], [2.152, 10.648, 14.071], [4.303, 0.003, 1.082], [4.303, 1.519, 3.247], [6.455, 3.046, 3.247], [6.455, 4.562, 1.082], [4.303, 0.003, 5.412], [4.303, 1.519, 7.577], [6.455, 3.046, 7.577], [6.455, 4.562, 5.412], [4.303, 0.003, 9.742], [4.303, 1.519, 11.907], [6.455, 3.046, 11.907], [6.455, 4.562, 9.742], [4.303, 0.003, 14.071], [4.303, 1.519, 16.236], [6.455, 3.046, 16.236], [6.455, 4.562, 14.071], [4.303, 6.089, 1.082], [4.303, 7.605, 3.247], [6.455, 9.132, 3.247], [6.455, 10.648, 1.082], [4.303, 6.089, 5.412], [4.303, 7.605, 7.577], [6.455, 9.132, 7.577], [6.455, 10.648, 5.412], [4.303, 6.089, 9.742], [4.303, 7.605, 11.907], [6.455, 9.132, 11.907], [6.455, 10.648, 9.742], [4.303, 6.089, 14.071], [4.303, 7.605, 16.236], [6.455, 9.132, 16.236], [6.455, 10.648, 14.071], [0.015, 12.157, 18.434], [0.003, 1.475, 20.609], [2.109, 3.052, 20.589], [2.136, 4.575, 18.422], [0.023, 12.146, 22.803], [0.081, 1.391, 25.032], [2.098, 3.051, 25.074], [2.058, 4.457, 22.834], [0.025, 6.125, 18.433], [0.018, 7.591, 20.616], [2.114, 9.144, 20.596], [2.137, 10.635, 18.436], [0.028, 6.117, 22.815], [0.001, 7.566, 25.041], [2.11, 9.135, 25.075], [2.072, 10.525, 22.826], [4.285, 12.151, 18.445], [4.306, 1.603, 20.517], [6.502, 3.047, 20.574], [6.461, 4.674, 18.518], [4.302, 0.008, 22.802], [4.204, 1.51, 25.139], [6.486, 3.077, 25.062], [6.545, 4.556, 22.715], [4.273, 6.125, 18.438], [4.296, 7.713, 20.526], [6.503, 9.141, 20.588], [6.467, 10.662, 18.423], [4.271, 6.142, 22.82], [4.304, 7.688, 25.138], [6.499, 9.14, 25.072], [6.551, 10.546, 22.828], [0.015, 12.157, 27.249], [0.003, 1.475, 29.425], [2.109, 3.052, 29.405], [2.136, 4.575, 27.237], [0.023, 12.146, 31.618], [0.081, 1.391, 33.847], [2.098, 3.051, 33.889], [2.058, 4.457, 31.65], [0.025, 6.125, 27.248], [0.018, 7.591, 29.431], [2.114, 9.144, 29.411], [2.137, 10.635, 27.252], [0.028, 6.117, 31.631], [0.001, 7.566, 33.857], [2.11, 9.135, 33.89], [2.072, 10.525, 31.642], [4.285, 12.151, 27.261], [4.306, 1.603, 29.333], [6.502, 3.047, 29.39], [6.461, 4.674, 27.333], [4.302, 0.008, 31.617], [4.204, 1.51, 33.954], [6.486, 3.077, 33.878], [6.545, 4.556, 31.53], [4.273, 6.125, 27.254], [4.296, 7.713, 29.341], [6.503, 9.141, 29.404], [6.467, 10.662, 27.239], [4.271, 6.142, 31.636], [4.304, 7.688, 33.953], [6.499, 9.14, 33.887], [6.551, 10.546, 31.643]]}, "superlattice_after_relaxing": {"cell_A": [[8.607, 0.0, 0.0], [0.0, 12.172, 0.0], [0.0, 0.0, 34.949]], "symbols": ["Ga", "Sb", "Ga", "Sb", "Ga", "Sb", "Ga", "Sb", "Ga", "Sb", "Ga", "Sb", "Ga", "Sb", "Ga", "Sb", "Ga", "Sb", "Ga", "Sb", "Ga", "Sb", "Ga", "Sb", "Ga", "Sb", "Ga", "Sb", "Ga", "Sb", "Ga", "Sb", "Ga", "Sb", "Ga", "Sb", "Ga", "Sb", "Ga", "Sb", "Ga", "Sb", "Ga", "Sb", "Ga", "Sb", "Ga", "Sb", "Ga", "Sb", "Ga", "Sb", "Ga", "Sb", "Ga", "Sb", "Ga", "Sb", "Ga", "Sb", "Ga", "Sb", "Ga", "Sb", "Zn", "Te", "Zn", "Te", "Zn", "Te", "Zn", "Te", "Zn", "Te", "Zn", "Te", "Zn", "Te", "Zn", "Te", "Zn", "Te", "Zn", "Te", "Cd", "Te", "Cd", "Te", "Zn", "Te", "Zn", "Te", "Cd", "Te", "Zn", "Te", "Zn", "Te", "Zn", "Te", "Zn", "Te", "Zn", "Te", "Zn", "Te", "Zn", "Te", "Zn", "Te", "Zn", "Te", "Zn", "Te", "Zn", "Te", "Cd", "Te", "Cd", "Te", "Zn", "Te", "Zn", "Te", "Cd", "Te", "Zn", "Te"], "positions_A": [[0.006, -0.008, 1.174], [-0.005, 1.625, 3.248], [2.152, 3.146, 3.247], [2.136, 4.6, 1.045], [-0.007, 0.101, 5.415], [-0.005, 1.604, 7.591], [2.147, 3.13, 7.596], [2.149, 4.642, 5.427], [-0.001, 0.082, 9.751], [-0.0, 1.595, 11.919], [2.15, 3.125, 11.93], [2.15, 4.644, 9.763], [0.002, 0.093, 14.093], [0.003, 1.546, 16.288], [2.158, 3.043, 16.188], [2.153, 4.651, 14.093], [0.014, 6.134, 1.19], [0.001, 7.725, 3.283], [2.148, 9.24, 3.297], [2.137, 10.647, 1.079], [-0.004, 6.167, 5.421], [-0.002, 7.687, 7.586], [2.146, 9.219, 7.601], [2.148, 10.754, 5.45], [-0.0, 6.172, 9.752], [0.0, 7.684, 11.919], [2.15, 9.211, 11.932], [2.15, 10.728, 9.767], [0.001, 6.182, 14.091], [0.004, 7.634, 16.289], [2.159, 9.13, 16.183], [2.154, 10.736, 14.09], [4.286, -0.022, 1.186], [4.297, 1.606, 3.264], [6.444, 3.144, 3.296], [6.451, 4.683, 1.171], [4.303, 0.099, 5.432], [4.302, 1.608, 7.597], [6.454, 3.131, 7.622], [6.451, 4.642, 5.463], [4.302, 0.08, 9.75], [4.304, 1.6, 11.91], [6.457, 3.125, 11.931], [6.455, 4.649, 9.775], [4.304, 0.093, 14.074], [4.307, 1.534, 16.27], [6.456, 3.039, 16.168], [6.457, 4.652, 14.085], [4.271, 6.131, 1.199], [4.288, 7.711, 3.299], [6.444, 9.235, 3.254], [6.459, 10.674, 1.046], [4.3, 6.168, 5.44], [4.3, 7.693, 7.594], [6.454, 9.217, 7.591], [6.451, 10.74, 5.427], [4.301, 6.171, 9.752], [4.303, 7.688, 11.912], [6.457, 9.212, 11.93], [6.455, 10.727, 9.761], [4.305, 6.18, 14.074], [4.306, 7.62, 16.273], [6.455, 9.131, 16.194], [6.456, 10.735, 14.095], [0.009, 12.167, 18.37], [0.005, 1.383, 20.622], [2.109, 2.96, 20.592], [2.15, 4.519, 18.445], [0.025, 12.053, 22.803], [0.083, 1.312, 25.021], [2.101, 2.974, 25.06], [2.06, 4.383, 22.823], [0.012, 6.072, 18.362], [0.015, 7.49, 20.594], [2.117, 9.05, 20.559], [2.149, 10.62, 18.427], [0.029, 6.042, 22.801], [0.003, 7.487, 25.031], [2.114, 9.055, 25.054], [2.075, 10.432, 22.795], [4.303, 12.162, 18.357], [4.307, 1.52, 20.507], [6.507, 2.957, 20.523], [6.47, 4.524, 18.4], [4.303, -0.077, 22.789], [4.206, 1.431, 25.121], [6.488, 3.004, 25.013], [6.546, 4.483, 22.657], [4.307, 6.065, 18.353], [4.306, 7.615, 20.485], [6.505, 9.049, 20.582], [6.467, 10.618, 18.442], [4.271, 6.07, 22.8], [4.307, 7.606, 25.124], [6.5, 9.061, 25.061], [6.552, 10.459, 22.816], [0.017, 12.08, 27.237], [0.003, 1.398, 29.411], [2.11, 2.975, 29.382], [2.137, 4.498, 27.219], [0.022, 12.055, 31.594], [0.082, 1.345, 33.81], [2.095, 3.044, 33.908], [2.06, 4.374, 31.618], [0.025, 6.047, 27.237], [0.018, 7.512, 29.419], [2.117, 9.064, 29.389], [2.139, 10.555, 27.229], [0.025, 6.023, 31.611], [-0.003, 7.516, 33.826], [2.101, 9.128, 33.915], [2.072, 10.442, 31.615], [4.286, 12.073, 27.243], [4.305, 1.521, 29.32], [6.5, 2.969, 29.356], [6.463, 4.59, 27.296], [4.303, -0.078, 31.604], [4.207, 1.473, 33.93], [6.496, 3.074, 33.913], [6.545, 4.465, 31.502], [4.276, 6.047, 27.242], [4.299, 7.628, 29.335], [6.502, 9.062, 29.381], [6.468, 10.584, 27.221], [4.274, 6.053, 31.633], [4.302, 7.647, 33.939], [6.503, 9.13, 33.901], [6.551, 10.462, 31.612]]}, "run_times": ["r²SCAN+rVV10 relaxation of a strained layer in VASP, 2 runs (4 to 32 atoms): 219 to 2,071 s each on 16 vCPUs (AMD EPYC).", "r²SCAN and HSE06 levels of a strained layer in VASP, 2 runs (4 to 32 atoms): 164 to 1,558 s each on 16 vCPUs (AMD EPYC).", "r²SCAN levels of a strained layer, without and with spin–orbit coupling, in VASP, 2 runs (4 to 32 atoms): 67 to 1,053 s each on 16 vCPUs (AMD EPYC).", "r²SCAN relaxation of the superlattice in VASP (128 atoms): 2,570 s on 60 vCPUs (AMD EPYC)."]}